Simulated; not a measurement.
{"formula": "BaCaCu2Zn2", "space_group": "P-3m1", "property": "Bader charges", "method": {"name": "r²SCAN, with Bader's analysis of the density", "program": "our DFT code", "known_error": "In our tests on over 100 crystals, our DFT code's and VASP's mean charges of an element differed by 0.01 e in the median, and by about 0.3 e at most, in perchlorates, where our DFT code's match a calculation with all the electrons."}, "notes": ["A Bader charge is not an oxidation state: in a salt it's usually smaller, and in an alloy it also counts how the atoms share the space.", "Our own script averages the atoms' charges, and gives any maximum of the density on a bond between two like atoms of a non-metal or metalloid to those atoms.", "Electrons between the atoms, as in an electride, count as an atom's unless the density has a maximum there."], "values": {"mean_charges_e": {"Ba": 1.19, "Ca": 1.34, "Cu": -0.77, "Zn": -0.49}, "mean_basin_volumes_Å3": {"Ba": 30.0, "Ca": 13.8, "Cu": 23.9, "Zn": 23.6}}, "structure": {"cell": {"a": 4.417, "c": 8.209}, "sites": [["Ba", "1a", 0, 0, 0], ["Ca", "1b", 0, 0, 0.5], ["Cu", "2d", "1/3", "2/3", 0.297], ["Zn", "2d", "1/3", "2/3", 0.7045]], "relaxed_in": "r²SCAN", "starting_structure": "a calculated one from the Alexandria database"}, "ground_state": {"method": "r²SCAN", "program": "our DFT code", "energy_above_hull_meV_per_atom": 54, "magnetic_order": "none"}, "run_times": {"this_property": ["Our DFT code, r²SCAN single point with Bader charges (6 atoms, 726 k-points): 20 s on 4 vCPUs (AMD EPYC)."]}}